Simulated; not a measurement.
{"formula": "Ti5VCo6", "space_group": "Immm", "property": "relaxed structure and formation energy", "method": {"name": "r²SCAN", "program": "dft", "known_error": "On magnetic metals in our tests, it missed measured formation enthalpies by 0.08 eV per atom and volumes by 2% on average. Its competing phases and elements may have used any of our builds. Put on one zero, their energies agreed within 0.13 meV per atom in nine of ten, but about one magnetic run in fifty ended in another state."}, "notes": ["A learned potential took the relaxation's first steps, and DFT finished it. No distortion of lower symmetry was looked for, except any that an order of spins or orbitals brings, so the crystal may be unstable against one.", "The hull is built from a list of measured and predicted phases of these elements, in the same method. Most of those were relaxed by a learned potential and then loosely by DFT, which in a few left the potential's cell as it was.", "In our tests the cohesive energies of 22 transition metals missed by 0.4 eV per atom on average, and a compound carries its elements' errors in proportion.", "The states at the Fermi level are averaged over about 0.1 eV.", "A label such as Ti1 counts that element's sites, in the structure's order.", "The formation energy is relative to ω-Ti (lower in r²SCAN than its usual form), bcc V and ferromagnetic fcc Co (lower in r²SCAN than its usual form).", "Our list of phases has no other structure of this formula, so none was compared.", "r²SCAN puts the magnetic metals Cr, Fe and Co too low in energy beside many of their compounds, so one that has been made can seem unstable, most of all where that element is among its competing phases. In our tests, the formation energies of CoSb, Co₂P, Zr₂Co, HfCo₂, FeGe, FeSi and Cr₃Si lay about 0.1 to 0.2 eV per atom above measured ones, but those of Pt's alloys with Cr or Fe (CrPt₃, FePt, FePt₃ and Fe₃Pt) lay about as far below.", "r²SCAN can give a metal moments that are too large, or that the real one lacks, and can choose the wrong order."], "structure": {"cell": {"a": 4.2, "b": 5.96, "c": 12.58}, "sites": [["Ti", "2a", 0, 0, 0], ["Ti", "4i", 0, 0, 0.3399], ["Ti", "4j", 0.5, 0, 0.1683], ["V", "2d", 0.5, 0, 0.5], ["Co", "4h", 0, 0.2572, 0.5], ["Co", "8l", 0, 0.2471, 0.168]], "relaxed_in": "r²SCAN", "before_relaxation": {"source": "a calculated one from the Alexandria database", "space_group": "Immm", "cell": {"a": 4.18, "b": 5.976, "c": 12.545}, "sites": [["Ti", "2a", 0, 0, 0], ["Ti", "4i", 0, 0, 0.3408], ["Ti", "4j", 0.5, 0, 0.1694], ["V", "2d", 0.5, 0, 0.5], ["Co", "4h", 0, 0.2593, 0.5], ["Co", "8l", 0, 0.2464, 0.1675]]}}, "values": {"formation_energy_eV_per_atom": -0.37, "energy_above_hull_meV_per_atom": 0, "cohesive_energy_eV_per_atom": 5.07, "band_gap_eV": 0.0, "states_at_fermi_level_per_eV_per_atom": 0.5, "unenhanced_sommerfeld_coefficient_mJ_per_K2_per_mol_of_atoms": 1.19, "density_g_per_cm3": 6.79, "volume_Å3_per_atom": 13.12, "magnetic_order": "ferromagnetic", "kind_of_order_is_decided_in_this_method": true, "net_moment_μB_per_formula_unit": 6.84, "dimensions_of_bonding": 3, "is_polar": false, "nearest_neighbours_Å": {"Ti–Co": 2.53, "V–Co": 2.6}, "neighbours": {"Ti1": "8 Co (4 at 2.55 and 4 at 2.58 Å), 2 V at 2.98 Å and 4 Ti at 2.98 Å", "Ti2": "8 Co (2 at 2.53, 4 at 2.59 and 2 at 2.62 Å), 2 V at 2.91 Å and 4 Ti (2 at 2.98 and 2 at 3.01 Å)", "Ti3": "8 Co (2 at 2.55, 4 at 2.56 and 2 at 2.57 Å) and 6 Ti (4 at 2.98 and 2 at 3.01 Å)", "V": "8 Co at 2.60 Å and 6 Ti (4 at 2.91 and 2 at 2.98 Å)", "Co1": "6 Ti (2 at 2.53, 2 at 2.55 and 2 at 2.57 Å), 2 V at 2.60 Å and 6 Co (1 at 2.89, 4 at 2.98 and 1 at 3.07 Å)", "Co2": "7 Ti at 2.55 to 2.62 Å, 1 V at 2.60 Å and 6 Co at 2.94 to 3.02 Å"}, "lowest_mixture_of_other_formulas": [{"formula": "TiCo", "space_group": "Pm-3m", "share_of_atoms": 0.833, "formation_energy_eV_per_atom": -0.408, "structure_is_from": "the Materials Project"}, {"formula": "VCo", "space_group": "Pm-3m", "share_of_atoms": 0.167, "formation_energy_eV_per_atom": -0.155, "structure_is_from": "the Materials Project"}], "energy_above_that_mixture_meV_per_atom": -4}, "run_times": {"relaxation_and_ground_state": ["The learned potential PET-OMat, first guess at the structure, which DFT may not use (12 atoms): 7 s on 4 vCPUs (Intel Xeon).", "r²SCAN single point (12 atoms, 64 k-points, spin-polarised): 41 s on 4 vCPUs (AMD EPYC).", "r²SCAN single point (12 atoms, 320 k-points, spin-polarised, light settings): 28 s on 16 vCPUs (AMD EPYC).", "r²SCAN relaxation, 5 runs (spin-polarised): from 17 s (12 atoms, 243 k-points, 5 steps) to 58 s (24 atoms, 288 k-points, 4 steps) on 16 vCPUs (AMD EPYC), summing to 2.9 min.", "r²SCAN single point (12 atoms, 320 k-points, light settings): 20 s on 4 vCPUs (AMD EPYC).", "r²SCAN single point, 22 runs (spin-polarised): from 10 s (12 atoms, 320 k-points, light settings) to 64 s (24 atoms, 216 k-points, light settings) on 16 vCPUs (AMD EPYC), summing to 9.9 min.", "r²SCAN single point with band energies (12 atoms, 540 k-points, bands at 233 k-points, spin-polarised): 31 s on 16 vCPUs (AMD EPYC).", "Together these used 3.7 vCPU-hours."]}}